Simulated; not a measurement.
{"formula": "LiGa(CO3)2", "space_group": "R-3", "property": "Bader charges", "method": {"name": "r²SCAN, with Bader's analysis of the density", "program": "our DFT code", "known_error": "In our tests on over 100 crystals, our DFT code's and VASP's mean charges of an element differed by 0.01 e in the median, and by about 0.3 e at most, in perchlorates, where our DFT code's match a calculation with all the electrons."}, "notes": ["A Bader charge is not an oxidation state: in a salt it's usually smaller, and in an alloy it also counts how the atoms share the space.", "Our own script averages the atoms' charges, and gives any maximum of the density on a bond between two like atoms of a non-metal or metalloid to those atoms.", "The remaining notes are on the crystal's structure and ground state.", "The gap in r²SCAN is typically 20 to 30% too narrow, by our tests."], "values": {"mean_charges_e": {"Li": 0.92, "Ga": 2.09, "C": 2.4, "O": -1.3}, "mean_basin_volumes_Å3": {"Li": 3.2, "Ga": 6.9, "C": 2.8, "O": 12.3}}, "structure": {"cell": {"a": 4.577, "c": 14.829}, "sites": [["Li", "3a", 0, 0, 0], ["Ga", "3b", 0, 0, 0.5], ["C", "6c", 0, 0, 0.2435], ["O", "18f", 0.0166, 0.2884, 0.2445]], "relaxed_in": "r²SCAN", "starting_structure": "a calculated one, made by putting other elements into a structure from the Materials Project or the Crystallography Open Database and relaxing it with the learned potential PET-OMat"}, "ground_state": {"method": "r²SCAN", "program": "our DFT code", "energy_above_hull_meV_per_atom": 0, "magnetic_order": "none"}, "run_times": {"this_property": ["Our DFT code, r²SCAN single point with Bader charges (10 atoms, 448 k-points): 20 s on 4 vCPUs (Intel Xeon)."]}}